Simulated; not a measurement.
{"formula": "AgInZrSe3", "space_group": "P2_1/m", "property": "orbital make-up of the electronic states", "method": {"name": "r²SCAN+rVV10, with Löwdin's projections of the states", "program": "our DFT code", "known_error": "In our tests on 61 crystals, our DFT code and VASP agreed within 0.05 eV on a centre and 1 point on a share nine times in ten, but another choice of orbitals often changes a share by 10 to 60% of itself, and typically moves a centre by 0.1 eV, or by 0.3 for an early metal's d and 0.7 for a metal's p."}, "notes": ["Our DFT code projects the states on free atoms' orbitals, made orthogonal by Löwdin's method, and our own script averages over energy, so counts and shares are approximate.", "A shell's centre is the mean energy of the middle 80% of its filled states, over all its element's atoms, and its marks are the means around their 10% and 90% points. Its count includes its share of the bonds, so a formally empty shell has one too.", "Energies are from the valence-band top, and states are counted down to −12 eV, or −17 for In 5s, In 5p, Zr 4d and Se 4p. A shell may have gaps between its marks, so its centre is a mean and needn't be a level. Weight in a distant band can pull a mark far out, and the centre too.", "The shares of the highest filled and the lowest empty state are means over any states that are degenerate with them. Those within 0.3 eV can differ, since a flatter band nearby can outweigh that state.", "The rest of the states lies in shells that aren't named, such as most elements' outer s, or in no orbital, as between the atoms. Most metals' empty p shells aren't projected on, so their neighbours' counts and shares take in part of that weight.", "These states are calculated without spin–orbit coupling, which would split In 5p and Se 4p.", "The remaining notes are on the crystal's structure and ground state.", "r²SCAN+rVV10 puts Cu's and Ag's filled d levels too high, so such a compound's gap is typically 0.6 to 1.1 eV too narrow, and can close."], "structure": {"cell": {"a": 8.455, "b": 3.914, "c": 9.427, "beta": 107}, "sites": [["Ag", "2e", 0.0712, 0.25, 0.1065], ["In", "2e", 0.2279, 0.25, 0.7668], ["Zr", "2e", 0.6863, 0.25, 0.6592], ["Se", "2e", 0.1137, 0.25, 0.3895], ["Se", "2e", 0.5451, 0.25, 0.3543], ["Se", "2e", 0.7366, 0.25, 0.9509]], "relaxed_in": "r²SCAN+rVV10", "starting_structure": "a calculated one from the Alexandria database"}, "values": {"filled_shells": {"Ag 4d": {"electrons_per_atom": 9.7, "centre_eV": -4.78, "lower_mark_eV": -5.8, "upper_mark_eV": -2.8}, "In 5s": {"electrons_per_atom": 1.9, "centre_eV": -3.48, "lower_mark_eV": -6.2, "upper_mark_eV": -0.9}, "In 5p": {"electrons_per_atom": 1.0, "centre_eV": null, "lower_mark_eV": null, "upper_mark_eV": -1.9}, "Zr 4d": {"electrons_per_atom": 2.7, "centre_eV": null, "lower_mark_eV": null, "upper_mark_eV": -1.5}, "Se 4p": {"electrons_per_atom": 4.6, "centre_eV": -3.2, "lower_mark_eV": -5.5, "upper_mark_eV": -1.3}}, "shares_within_0.3_eV_of_the_valence_band_top_percent": {"Se 4p": 60, "In 5s": 25, "Zr 4d": 7, "Ag 4d": 2, "In 5p": 2, "the rest": 3}, "shares_within_0.3_eV_of_the_conduction_band_bottom_percent": {"Zr 4d": 75, "Se 4p": 13, "In 5p": 2, "Ag 4d": 1, "In 5s": 1, "the rest": 7}, "shares_of_the_highest_filled_state_percent": {"Se 4p": 65, "In 5s": 28, "Zr 4d": 2, "Ag 4d": 2, "In 5p": 1, "the rest": 2}, "shares_of_the_lowest_empty_state_percent": {"Zr 4d": 74, "Se 4p": 12, "In 5p": 3, "In 5s": 1, "Ag 4d": 1, "the rest": 9}}, "ground_state": {"method": "r²SCAN+rVV10", "program": "our DFT code", "energy_above_hull_meV_per_atom": 110, "magnetic_order": "none"}, "notes_on_the_results": {"notes": ["Part of In 5p lies far down, among the s bands, which pull its lower mark down to −13.4 eV, and can pull its centre too, which comes out at −5.32 eV, so neither is given as a value.", "Part of Zr 4d lies far down, among the s bands, which pull its lower mark down to −9.4 eV, and can pull its centre too, which comes out at −3.52 eV, so neither is given as a value."]}, "run_times": {"this_property": ["Our DFT code, r²SCAN+rVV10 single point with density of states (12 atoms, 128 k-points, 588-point k-mesh for the density of states): 39 s on 16 vCPUs (AMD EPYC)."]}}